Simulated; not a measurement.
{"formula": "Rb3Ir2H9", "space_group": "P6_3/mmc", "property": "elastic stiffness", "method": {"name": "r²SCAN, from the stresses under strains of about 1% with the atoms relaxed, at 0 K", "program": "dft", "known_error": "In our tests of r²SCAN on semiconductors and insulators without moments, the bulk modulus was typically 6% from the measured one (167 crystals), and the shear modulus 4%, mostly too high (57)."}, "notes": ["The constants are the independent ones, in Voigt's notation, with x along a and y in the plane of a and b.", "The first three moduli are a polycrystal's, as Hill's means of Reuss's and Voigt's bounds, and they give the sound speeds and the Debye temperature. The hydrostatic bulk modulus is a single crystal's, in the limit of zero pressure. The minimum conductivity is Cahill's estimate of what vibrations alone would carry in the same solid fully disordered, at high temperature, and isn't the crystal's.", "An elastically stable crystal can still have unstable vibrations.", "The values leave out spin–orbit coupling.", "The remaining notes are on the crystal's structure and ground state.", "The gap in r²SCAN is typically 20 to 30% too narrow, by our tests."], "structure": {"cell": {"a": 5.959, "c": 14.922}, "sites": [["Rb", "2b", 0, 0, 0.25], ["Rb", "4f", "1/3", "2/3", 0.0859], ["Ir", "4f", "1/3", "2/3", 0.6656], ["H", "6h", 0.5347, 0.0694, 0.25], ["H", "12k", 0.2152, 0.4304, 0.5952]], "relaxed_in": "r²SCAN", "starting_structure": "a calculated one from the Alexandria database"}, "values": {"bulk_modulus_GPa": 19.2, "shear_modulus_GPa": 9.1, "young_modulus_GPa": 23.6, "poisson_ratio": 0.29, "elastically_stable": true, "elastic_constants_GPa": {"C11": 33.1, "C12": 14.7, "C13": 9.3, "C33": 39.8, "C44": 7.0}, "density_g_per_cm3": 4.7, "hydrostatic_bulk_modulus_GPa": 19.2, "bulk_modulus_bounds_GPa": [19.2, 19.2], "shear_modulus_bounds_GPa": [8.7, 9.5], "universal_anisotropy_index": 0.43, "bulk_over_shear_modulus": 2.1, "young_moduli_along_x_y_z_GPa": [25.9, 25.9, 36.2], "linear_compressibilities_along_x_y_z_per_TPa": [17.6, 17.6, 16.9], "longitudinal_sound_speed_km_per_s": 2.58, "transverse_sound_speed_km_per_s": 1.39, "mean_sound_speed_km_per_s": 1.55, "debye_temperature_K": 182, "minimum_lattice_thermal_conductivity_W_per_m_K": 0.46}, "ground_state": {"method": "r²SCAN", "program": "dft", "energy_above_hull_meV_per_atom": 0, "magnetic_order": "none"}, "run_times": {"this_property": ["r²SCAN relaxation in a fixed cell for the elastic constants, 5 runs (28 atoms, 50 k-points): from 12 s (2 steps) to 59 s (5 steps) on 4 vCPUs, summing to 2.5 min."]}}